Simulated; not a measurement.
{"formula": "LaY3", "space_group": "R-3m", "property": "electric field gradients and quadrupole couplings", "method": {"name": "r²SCAN", "program": "dft", "known_error": "These runs use the DFT code's usual PAW data, as the ground state did."}, "notes": ["The gradients are for atoms at rest. Vzz is the tensor's principal value of largest size. A coupling is the size of eQVzz/h, for the isotope's tabulated quadrupole moment Q (Stone, IAEA, INDC(NDS)-0833, 2021). A site's number counts its element's sites in the structure's order.", "The gradients are those of the magnetic state, whose order, uneven filling of the orbitals or slight distortion can give a site a gradient or an asymmetry that the structure's symmetry forbids. Where it makes a site's atoms differ, the largest is given. An NQR line leaves out the hyperfine field of that order, which would split it.", "The remaining notes are on the crystal's structure and ground state.", "r²SCAN can give a metal moments that are too large, or that the real one lacks, and can choose the wrong order."], "caution": "Some of these results are doubtful; see the notes after them.", "structure": {"cell": {"a": 7.38, "c": 26.708}, "sites": [["La", "3a", 0, 0, 0], ["La", "6c", 0, 0, 0.2215], ["Y", "9e", 0.5, 0, 0], ["Y", "18h", 0.1647, 0.8353, 0.5563]], "relaxed_in": "r²SCAN", "starting_structure": "a calculated one from the Alexandria database"}, "values": {"sites": {"La1": {"Vzz_1e21_V_per_m2": 5.27, "asymmetry": 0.0, "Vzz_axis": "along c", "isotope": "139La", "quadrupole_coupling_size_MHz": 26.2, "highest_NQR_line_MHz": 5.62}, "La2": {"Vzz_1e21_V_per_m2": 2.94, "asymmetry": 0.0, "Vzz_axis": "along c", "isotope": "139La", "quadrupole_coupling_size_MHz": 14.6, "highest_NQR_line_MHz": 3.13}, "Y1": {"Vzz_1e21_V_per_m2": -2.42, "asymmetry": 0.71}, "Y2": {"Vzz_1e21_V_per_m2": -1.25, "asymmetry": 0.47}}}, "ground_state": {"method": "r²SCAN", "program": "dft", "energy_above_hull_meV_per_atom": null, "magnetic_order": "antiferromagnetic"}, "notes_on_the_results": {"notes": ["At Y1 and Y2, a coarser mesh of k-points may change the gradient by up to a quarter, or by 0.04 × 10²¹ V/m² where it is small.", "The remaining notes are on the crystal's structure and ground state.", "We don't give the energy above the hull, which is in doubt."]}, "run_times": {"this_property": ["r²SCAN single point with electric field gradients (12 atoms, 675 k-points, spin-polarised): 5.1 min on 16 vCPUs (Intel Xeon).", "r²SCAN single point with electric field gradients on a coarser k-mesh as a check (12 atoms, 245 k-points, spin-polarised): 9.9 min on 4 vCPUs (Intel Xeon).", "Together these used 2.0 vCPU-hours."]}}